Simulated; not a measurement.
{"formula": "V5Mo4Fe", "space_group": "P4/mmm", "property": "plasma frequency and Fermi velocity", "method": {"name": "r²SCAN", "program": "The DFT code and BoltzTraP2 26.3.1", "known_error": "In our tests on 28 metals, its plasma frequencies missed the measured ones by 13% in the median and were mostly too high, most of all in the magnets Fe and FeSn, at 1.7 and 2.6 times the measured."}, "notes": ["BoltzTraP2 interpolated the bands from 3322 irreducible k-points. The sums over the Fermi surface are at 300 K, without spin–orbit coupling. The plasma frequency is Drude's, unscreened. All electrons are taken to have one mean free path λ, which isn't calculated. Correlations that make electrons heavier are left out.", "These are the figures of the magnetic order that is given, and can change much with that order.", "The remaining notes are on the crystal's structure and ground state.", "r²SCAN puts the magnetic metals Cr, Fe and Co too low in energy beside many of their compounds, so one that has been made can seem unstable, most of all where that element is among its competing phases.", "r²SCAN can give a metal moments that are too large, or that the real one lacks, and can choose the wrong order."], "caution": "The crystal's structure or ground state is in some doubt; see the notes after the results.", "values": {"plasma_frequency_eV": 5.13, "rms_fermi_velocity_1e5_m_per_s": 5.05, "resistivity_times_mean_free_path_1e-16_ohm_m2": 10.3, "lowest_plasma_frequency_eV": 3.02, "highest_plasma_frequency_eV": 5.91, "resistivity_times_mean_free_path_along_best_axis_1e-16_ohm_m2": 7.84, "resistivity_times_mean_free_path_along_worst_axis_1e-16_ohm_m2": 27.2}, "structure": {"cell": {"a": 3.045, "c": 15.102}, "sites": [["V", "1a", 0, 0, 0], ["V", "2g", 0, 0, 0.2034], ["V", "2g", 0, 0, 0.4042], ["Mo", "2h", 0.5, 0.5, 0.1014], ["Mo", "2h", 0.5, 0.5, 0.3048], ["Fe", "1d", 0.5, 0.5, 0.5]], "relaxed_in": "r²SCAN", "starting_structure": "a calculated one from the Alexandria database"}, "ground_state": {"method": "r²SCAN", "program": "dft", "energy_above_hull_meV_per_atom": 17, "magnetic_order": "antiferromagnetic", "kind_of_order_is_decided_in_this_method": false}, "notes_on_the_results": {"notes": ["The plasma frequency is 5.91 eV in the ab plane and 3.02 along c, with a root mean square of 5.13. On their own k-mesh, these sums have 0.55 states per eV and atom at the Fermi level.", "The resistivity times λ is 7.84 × 10⁻¹⁶ Ω m² in the ab plane and 27.2 along c, with a harmonic mean of 10.3.", "The remaining notes are on the crystal's structure and ground state.", "The magnetic order is undecided, since the lowest states are too close to rank with confidence."]}, "run_times": {"this_property": ["r²SCAN single point with band energies, 24 runs (20 atoms, 338 k-points, spin-polarised): from 49 s (bands at 108 k-points) to 2.3 min (bands at 320 k-points) on 16 vCPUs (AMD EPYC), summing to 38 min.", "BoltzTraP2, band interpolation and Boltzmann transport, 5 runs (20 atoms): from 9 s (46 bands, 42 irreducible k-points) to 49 s (48 bands, 1,328 irreducible k-points) on 4 vCPUs (AMD EPYC), summing to 1.8 min.", "BoltzTraP2, band interpolation and Boltzmann transport (20 atoms, 48 bands, 3,322 irreducible k-points): 2.5 min on 32 vCPUs (AMD EPYC).", "Together these used 12 vCPU-hours."]}}